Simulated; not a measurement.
{"formula": "BaAu2As4", "space_group": "Fddd", "property": "effective masses", "method": {"name": "r²SCAN+rVV10 without spin–orbit coupling or phonons, as the bare bands' conductivity masses, averaged over each edge's carriers at 300 K", "program": "The DFT code and BoltzTraP2 26.3.1"}, "notes": ["A carrier's mass is the harmonic mean over directions.", "The distance to the next band is the least at one k-point, among the states within 0.1 eV of the edge.", "Spin–orbit coupling on its heavy atoms can change the masses markedly.", "Values are capped at 50 mₑ. A heavier mass is only rough, and the interpolation's noise can make it far too light.", "Coordinates of k are in the reciprocal axes of the conventional cell."], "caution": "Some of these results are doubtful; see the notes after them.", "values": {"electron_mass_mₑ": 0.21, "electron_masses_by_direction_mₑ": {"along c": 0.12, "along a": 0.18, "along b": 1.6}, "electron_density_of_states_mass_mₑ": 0.42, "effective_density_of_conduction_states_at_300_K_per_cm3": 6.8e+18, "conduction_bottom_at": "Γ", "distance_to_the_next_conduction_band_eV": 0.08, "hole_mass_mₑ": 0.27, "hole_masses_by_direction_mₑ": {"along a": 0.13, "along b": 0.29, "along c": "over 50"}, "hole_density_of_states_mass_mₑ": 1.7, "effective_density_of_valence_states_at_300_K_per_cm3": 5.6e+19, "valence_top_at": "zone-boundary point k = (0.5, 0.5, 0.5)", "distance_to_the_next_valence_band_eV": 0.85}, "structure": {"origin_choice": 2, "cell": {"a": 6.752, "b": 9.233, "c": 22.388}, "sites": [["Ba", "8a", 0.125, 0.125, 0.125], ["Au", "16g", 0.125, 0.125, 0.291], ["As", "32h", 0.0563, 0.0023, 0.5519]], "relaxed_in": "r²SCAN+rVV10", "starting_structure": "a calculated one, made by putting other elements into a structure from the Materials Project or the Crystallography Open Database and relaxing it with the learned potential PET-OMat"}, "ground_state": {"method": "r²SCAN+rVV10", "program": "dft", "energy_above_hull_meV_per_atom": 0, "magnetic_order": "none"}, "notes_on_the_results": {"notes": ["Holes, whose edge lies at the zone-boundary point k = (0.5, 0.5, 0.5): 0.13 mₑ along a, 0.29 along b and 960 along c, with a harmonic mean of 0.27. Their density-of-states mass, with all bands and valleys, is 1.71 mₑ. At the edge's own wavevector, the next band lies 1.04 eV lower. Among the states within 0.1 eV of the edge, that vertical distance falls to about 0.85 eV.", "With spin–orbit coupling the conduction bottom is at a point near k = (0, 0.17, 0), so the electrons' masses may differ from these.", "The gap of these bands, 0.36 eV, is well under HSE06's with spin–orbit coupling, 0.69, so a light band's mass is probably too light.", "The remaining notes are on the crystal's structure and ground state.", "In r²SCAN+rVV10, a gap as narrow as this crystal's is often half the real one, or less."], "on_the_method": {"known_error": "These bands' gap is far from HSE06's, which our tests don't cover, and a light band's mass can then be off by a factor of two or more."}}, "run_times": {"this_property": ["r²SCAN+rVV10 single point with band energies, 6 runs (14 atoms, 72 k-points): from 16 s (bands at 32 k-points) to 31 s (bands at 202 k-points) on 16 vCPUs (AMD EPYC), summing to 2.5 min.", "r²SCAN+rVV10 single point with band energies (14 atoms, 72 k-points, bands at 1 k-point): 30 s on 4 vCPUs (AMD EPYC).", "BoltzTraP2, band interpolation and Boltzmann transport (14 atoms, 4 bands, 726 irreducible k-points): 15 s on 4 vCPUs (AMD EPYC).", "Together these used 42 vCPU-minutes."]}}